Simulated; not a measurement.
{"formula": "K3AlAs2", "space_group": "P-1", "property": "self-trapping of a carrier as a small polaron", "of": {"carrier": "electron"}, "method": {"name": "r²SCAN+rVV10 supercell at one k-point, searched from several distortions in PBEsol, with the carrier's self-interaction avoided by taking its energy from an orbital of the distorted, neutral cell and its forces from a run with a twentieth of it, and corrected for the cell's size", "program": "VASP 6.6.1, with our DFT code for the permittivities, and pydefect 0.10.1 for the correction", "known_error": "In 34 cases in oxides and halides, of which only three were free holes, it agreed with measurement on whether a carrier traps itself."}, "caution": "Some of these results are doubtful; see the notes after them.", "values": {"trapping_energy_eV": 0.0}, "structure": {"cell": {"a": 8.983, "b": 12.05, "c": 15.443, "alpha": 96.96, "beta": 106.77, "gamma": 108}, "sites": [["K", "2i", 0.0122, 0.2611, 0.317], ["K", "2i", 0.0182, 0.101, 0.6941], ["K", "2i", 0.0698, 0.3923, 0.5897], ["K", "2i", 0.1531, 0.5812, 0.9757], ["K", "2i", 0.1701, 0.0747, 0.1562], ["K", "2i", 0.2157, 0.5809, 0.257], ["K", "2i", 0.3061, 0.8743, 0.9796], ["K", "2i", 0.3323, 0.7443, 0.6179], ["K", "2i", 0.3847, 0.3994, 0.8519], ["K", "2i", 0.3994, 0.8793, 0.4155], ["K", "2i", 0.4198, 0.0698, 0.7543], ["K", "2i", 0.4643, 0.4178, 0.3086], ["Al", "2i", 0.0867, 0.2318, 0.9468], ["Al", "2i", 0.1683, 0.1109, 0.5098], ["Al", "2i", 0.4173, 0.3559, 0.5088], ["Al", "2i", 0.4287, 0.2815, 0.0771], ["As", "2i", 0.1337, 0.9061, 0.54], ["As", "2i", 0.172, 0.7942, 0.1586], ["As", "2i", 0.2269, 0.373, 0.0948], ["As", "2i", 0.2775, 0.1284, 0.9315], ["As", "2i", 0.2852, 0.5112, 0.4614], ["As", "2i", 0.3023, 0.6635, 0.8147], ["As", "2i", 0.3071, 0.1582, 0.3916], ["As", "2i", 0.3661, 0.2797, 0.646]], "relaxed_in": "r²SCAN+rVV10", "starting_structure": "a measured one from the Crystallography Open Database"}, "ground_state": {"method": "r²SCAN+rVV10", "program": "our DFT code", "energy_above_hull_meV_per_atom": 0, "magnetic_order": "none"}, "notes_on_the_results": {"notes": ["The supercell has 96 atoms, and its images lie 12.6 Å apart. In that cell, at one mean-value k-point, away from Γ, VASP relaxed four starting distortions with PBEsol, and then with r²SCAN+rVV10 the lowest that stayed localised and the likeliest that didn't. In r²SCAN+rVV10, at that k-point, the undistorted cell's lowest empty orbital is 57% on K and 40% on As, counting only what lies within spheres about the atoms, which would miss much of it if it is s-like. The electron's level is the energy of the lowest empty orbital of the distorted, neutral cell.", "A localised electron is only metastable, and costs 0.01 eV more than a free one at the conduction-band bottom. So the trapping energy is given as 0, though that cost is within this method's error. Its level lies 0.63 eV below that edge, and the distortion costs 0.64 eV.", "17% of its orbital is on one As, with 14% on one Al, 24% in all on three K and 14% in all on two more As, up to 5.5 Å away. The first As's bond to Al, of 2.34 Å, lengthens by 0.07 Å, and its 7 bonds to K, of 3.27 to 3.99 Å, change by between −0.08 and +0.08 Å. The As moves 0.19 Å relative to those neighbours.", "These energies already include pydefect's correction for the cell's small size, mostly for the ions' polarisation beyond it. It lowers the electron's energy by 0.12 eV and deepens its level by 0.25 eV, but those parts depend on the supercell, and only the totals belong to the crystal. The correction uses a high-frequency permittivity of 5.0 to 6.0 by axis, and a static permittivity of 9.0 to 13.5 by axis.", "A starting distortion around a single atom was calculated for K, and for no other element. A lower state may have been missed, since the starting structures covered three of the twelve sites of K.", "Another form of this crystal is 3 meV per atom lower, so this one may be unstable to a distortion that this supercell can't hold.", "The remaining notes are on the crystal's structure and ground state.", "At its size, the gap in r²SCAN+rVV10 is typically 20 to 40% too narrow, by our tests, and can be under half the real one."]}, "run_times": {"this_property": ["Our DFT code, r²SCAN single point, 2 runs (48 atoms): 19 s (8 k-points) and 29 s (30 k-points) on 16 vCPUs.", "Our DFT code, r²SCAN single point with band energies, 2 runs (48 atoms, 18 k-points): 20 s (bands at 7 k-points) and 2.4 min (bands at 94 k-points) on 16 vCPUs.", "Our DFT code, r²SCAN DFPT Γ-point phonons, permittivity and Born charges with their ground state (48 atoms, 18 k-points, further k-points of its own for the field's response): 93 min on 16 vCPUs (Intel Xeon).", "pydefect, finite-size charge corrections, 2 runs: 4 to 5 s each on 4 vCPUs (AMD EPYC)."]}}